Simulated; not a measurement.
{"formula": "Ga7AlO12", "space_group": "P-1", "property": "Seebeck coefficient against doping and temperature", "of": {"carriers": "holes"}, "method": {"name": "Boltzmann equation at a constant relaxation time, on r²SCAN's bands with spin–orbit coupling", "program": "The DFT code and BoltzTraP2 26.3.1"}, "notes": ["BoltzTraP2 interpolated the bands from 263 k-points that symmetry leaves distinct, and misses further points near the edges by about 2 meV.", "Each mass is that of one parabolic band with as many holes and the same conductivity or Seebeck coefficient.", "The values without an axis are for grains of all orientations side by side. In so low a symmetry the axes are the conductivity's principal ones, which are found anew at each doping and temperature.", "While one sign of carrier conducts, the coefficient depends on how the relaxation time changes with energy, and not on its length. The second set of values has scattering in proportion to the density of states, which in doped crystals missed measurements by more, nearly always falling short, and sometimes had the wrong sign.", "Doping only moves the Fermi level in the static crystal's bands, which is crude at 10²¹ per cm³. Phonon drag and polarons are left out, and whether the crystal can be so doped or so heated isn't calculated.", "The remaining notes are on the crystal's structure and ground state.", "The gap in r²SCAN is typically 20 to 30% too narrow, by our tests."], "caution": "Some of these results are doubtful; see the notes after them.", "values": {"net_doping_per_cm3": [1e+18, 1e+19, 1e+20, 1e+21], "seebeck_coefficient_microvolt_per_K": {"300 K": [723, 525, 328, 145], "600 K": [800, 602, 404, 209], "900 K": [835, 636, 438, 241]}, "seebeck_coefficient_with_scattering_by_density_of_states_microvolt_per_K": {"300 K": [660, 462, 266, 91], "600 K": [760, 561, 364, 178], "900 K": [814, 615, 417, 225]}, "seebeck_coefficient_by_axis_microvolt_per_K": {"best conducting": {"300 K": [736, 538, 341, 154], "600 K": [806, 608, 410, 214], "900 K": [835, 637, 438, 240]}, "second": {"300 K": [706, 508, 312, 131], "600 K": [790, 592, 394, 202], "900 K": [829, 630, 432, 236]}, "third": {"300 K": [715, 516, 320, 138], "600 K": [796, 598, 400, 207], "900 K": [845, 647, 449, 254]}}, "conductivity_over_relaxation_time_1e18_per_ohm_m_s": {"300 K": [0.0067, 0.067, 0.66, 6.0], "600 K": [0.0049, 0.049, 0.49, 4.6], "900 K": [0.004, 0.04, 0.4, 3.8]}, "conductivity_over_relaxation_time_by_axis_1e18_per_ohm_m_s": {"best conducting": {"300 K": [0.01, 0.1, 1.0, 10], "600 K": [0.0083, 0.083, 0.83, 7.8], "900 K": [0.0068, 0.068, 0.68, 6.5]}, "second": {"300 K": [0.0067, 0.067, 0.66, 5.4], "600 K": [0.0044, 0.044, 0.44, 4.0], "900 K": [0.0035, 0.035, 0.34, 3.2]}, "third": {"300 K": [0.003, 0.03, 0.29, 2.5], "600 K": [0.0021, 0.021, 0.2, 1.9], "900 K": [0.0017, 0.017, 0.17, 1.6]}}, "fermi_level_below_the_valence_band_top_eV": {"300 K": [-0.15, -0.09, -0.03, 0.04], "600 K": [-0.37, -0.25, -0.13, 0.0], "900 K": [-0.6, -0.43, -0.25, -0.06]}, "conductivity_mass_in_electron_masses": {"300 K": [4.2, 4.2, 4.3, 4.7], "600 K": [5.7, 5.7, 5.7, 6.2], "900 K": [7.1, 7.1, 7.1, 7.5]}, "seebeck_mass_in_electron_masses": {"300 K": [5.9, 5.9, 5.9, 5.8], "600 K": [5.4, 5.4, 5.4, 5.2], "900 K": [4.7, 4.7, 4.7, 4.5]}, "highest_power_factor_over_relaxation_time_1e10_W_per_m_K2_s": {"300 K": 13, "600 K": 20, "900 K": 22}, "doping_at_that_power_factor_per_cm3": {"300 K": 8e+20, "600 K": 1e+21, "900 K": 1e+21}, "seebeck_coefficient_at_that_power_factor_microvolt_per_K": {"300 K": 165, "600 K": 209, "900 K": 241}, "gap_of_these_bands_eV": 3.23}, "structure": {"cell": {"a": 7.48, "b": 7.593, "c": 8.363, "alpha": 72.73, "beta": 75.3, "gamma": 67.4}, "sites": [["Ga", "2i", 0.0273, 0.291, 0.2881], ["Ga", "2i", 0.0935, 0.0899, 0.7048], ["Ga", "2i", 0.1635, 0.6586, 0.0444], ["Ga", "2i", 0.2259, 0.4576, 0.4614], ["Ga", "2i", 0.2768, 0.0415, 0.0368], ["Ga", "2i", 0.3427, 0.8434, 0.4545], ["Ga", "2i", 0.4102, 0.4113, 0.7969], ["Al", "2i", 0.4709, 0.21, 0.2102], ["O", "2i", 0.0376, 0.3103, 0.5267], ["O", "2i", 0.0516, 0.276, 0.0557], ["O", "2i", 0.1235, 0.8831, 0.618], ["O", "2i", 0.1249, 0.8677, 0.1315], ["O", "2i", 0.197, 0.4721, 0.6954], ["O", "2i", 0.2207, 0.4358, 0.2195], ["O", "2i", 0.2924, 0.0622, 0.2753], ["O", "2i", 0.3099, 0.0189, 0.8047], ["O", "2i", 0.3752, 0.6338, 0.3697], ["O", "2i", 0.3802, 0.6229, 0.878], ["O", "2i", 0.4496, 0.2231, 0.4359], ["O", "2i", 0.4619, 0.1936, 0.9779]], "relaxed_in": "r²SCAN", "starting_structure": "an ordered model of a disordered alloy, made by putting other elements into a structure from the Materials Project or the Crystallography Open Database and relaxing it with the learned potential PET-OMat"}, "ground_state": {"method": "r²SCAN", "program": "dft", "energy_above_hull_meV_per_atom": 2, "magnetic_order": "none"}, "notes_on_the_results": {"notes": ["The bands have a gap of 3.23 eV, against a gap of 3.23 eV without spin–orbit coupling.", "Within 0.3 eV of their top, the valence bands have maxima at the zone-boundary point k = (0, 0.5, 0.5) (one valley), at the zone-boundary point k = (0, 0.5, 0.5) (one valley, 0.06 eV lower) and at the zone-boundary point k = (0, 0.5, 0.5) (one valley, 0.13 eV lower). Here k is in the reciprocal axes of the conventional cell. Valleys with a barrier of under 15 meV between them count as one.", "The highest power factor is sought among the dopings of 10¹⁷ to 10²¹ per cm³ that give the coefficient the carriers' own sign, and leave the Fermi level within 0.5 eV of the gap. At 600 and 900 K it is still rising at one of those limits."], "on_the_method": {"known_error": "In our only tests with gaps over 1 eV in r²SCAN, on three oxides and TiCoSb, whose gaps reach 2.2 eV, it fell short of all 14 measured coefficients, typically by a third."}}, "run_times": {"this_property": ["r²SCAN+SOC single point with band energies, 4 runs (40 atoms, 3×3×3 k-mesh): from 77 s (bands at 51 k-points) to 1.9 min (bands at 89 k-points) on 16 vCPUs (AMD EPYC), summing to 6.5 min.", "BoltzTraP2, band interpolation and Boltzmann transport (40 atoms, 20 bands, 263 irreducible k-points): 6 s on 4 vCPUs (AMD EPYC).", "BoltzTraP2, band interpolation and search for valleys (40 atoms, 20 bands, 263 irreducible k-points): 3 s on 4 vCPUs (AMD EPYC).", "Together these used 1.7 vCPU-hours."]}}